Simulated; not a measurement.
{"formula": "CsLaO2", "space_group": "P6_3/mmc", "property": "refractive index and optical absorption", "method": {"name": "r²SCAN by independent particles, moved to HSE06's gap, without excitons, local fields, phonons or spin–orbit coupling", "program": "dft", "known_error": "In our tests on 54 crystals with direct gaps over 1.2 eV, it missed the refractive index measured below the gap by 3% on average, while Abbe numbers were about a quarter too high, and absorption near the edge was often only half the measured."}, "notes": ["r²SCAN misplaces the f levels of La, so the transitions from or to them are unreliable.", "The remaining notes are on the crystal's structure and ground state.", "The gap in r²SCAN is typically 20 to 30% too narrow, by our tests."], "structure": {"cell": {"a": 3.768, "c": 13.761}, "sites": [["Cs", "2c", "1/3", "2/3", 0.25], ["La", "2a", 0, 0, 0], ["O", "4f", "1/3", "2/3", 0.5856]], "relaxed_in": "r²SCAN", "starting_structure": "a calculated one from the Materials Project"}, "values": {"refractive_index_at_long_wavelengths": 1.92, "electronic_permittivity": 3.7, "refractive_index_at_589_nm": 1.96, "refractive_index_at_589_nm_by_polarisation": {"across c": 1.98, "along c": 1.92}, "birefringence_at_long_wavelengths": 0.057, "birefringence_at_589_nm": 0.059, "abbe_number": 33, "onset_of_direct_absorption_at_1_per_μm_eV": 4.55, "onset_above_band_gap_eV": 0.29, "onset_of_direct_absorption_at_10_per_μm_eV": 5.39, "direct_absorption_at_589_nm_per_μm": 0, "efficiency_of_an_ideal_solar_cell_0.5_μm_thick_by_direct_absorption_percent": 0.0}, "ground_state": {"method": "r²SCAN", "program": "dft", "energy_above_hull_meV_per_atom": 0, "magnetic_order": "none"}, "notes_on_the_results": {"notes": ["Every transition is moved up by 0.91 eV, which makes the least direct gap 4.32 eV, as in HSE06. The band gap in HSE06 is 4.26 eV, and without phonons nothing is absorbed between the two.", "The transition across r²SCAN's least direct gap, at M, is weak: its Kane energy 2|p|²/m is 0.16 eV, as a mean over polarisations (0.11 across c and 0.26 along c). That is summed over the 2 transitions within about 0.03 eV of the lowest. The first transition at that point whose mean Kane energy is 1 eV or more lies 1.26 eV higher.", "Some polarisation reaches 1 per μm at 4.46 eV, and at 4.59 eV all of them do, a spread of 0.13 eV. By axis, it is first reached at 4.59 eV across c and 4.46 eV along c.", "Up to 11 eV, the mean ε₂, smoothed by 0.1 eV, has peaks of 4.3 at 7.5 eV and 5.1 at 9.2 eV.", "The onsets share the error of HSE06's gap. In our tests on crystals other than halides to which it gave 4 to 6 eV, HSE06 missed 14 measured band gaps by 0.4 eV on average, nearly always too narrow, and 28 edges of absorption by as much, either way."]}, "run_times": {"this_property": ["HSE06 single point with band energies (8 atoms, 50 k-points, bands at 4 k-points): 8 s on 16 vCPUs (AMD EPYC).", "r²SCAN single point with independent-particle optics (8 atoms, 128 k-points, 89 bands, k·p interpolation between the k-points): 42 s on 4 vCPUs (Intel Xeon).", "r²SCAN single point with independent-particle optics (8 atoms, 128 k-points, 1 k-point for the optics, 40 empty bands): 13 s on 4 vCPUs (Intel Xeon).", "Together these used 5.8 vCPU-minutes."]}}